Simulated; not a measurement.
{"material": "amorphous TaYO₄ on Si", "family": "amorphous insulators on silicon, germanium and other cubic channels", "design": {"channel": "Si", "host": "Y", "guest": "Ta", "share": 0.5, "nitrogen": 0}, "what": "one periodic stack of amorphous TaYO₄ and Si(001), with two interfaces", "formula": "Ta18Y18O88Si88", "method": "A stack is periodic, with two abrupt interfaces on Si(001), and has no native oxide, interlayer, hydrogen or fixed charge. The insulator has just enough extra anions to take the electrons of the faces' cut bonds. The insulator was melted and quenched between the faces by the learned potential PET-MAD, with every mass set to 25 u, under restraints that keep the channel whole, its back bonds free of anions, the anions apart and the film unpolarised. Then r²SCAN relaxed it for up to about eight steps at one k-point, with the channel's inner planes held, and lined up the two sides by the potentials at their atoms. The insulator's edges are medians over 6 cells of the glass alone, which PET-MAD quenched and r²SCAN relaxed. They are from PBE0 with 1/ε∞ of exact exchange, in one snapshot of PET-MAD's zero-point and 300 K vibrations. The channel's edges are HSE06's at r²SCAN's lattice, with the valence edge raised as spin–orbit coupling raises r²SCAN's. The code is our DFT code, but for the channel's lattice and spin–orbit shift and the glass's ε∞, which are VASP's.", "check_against_measurements": {"summary": "This method failed its check, against internal photoemission from one group on 12 channels and photoemission from seven groups on silicon. Between channels, a change in the insulator's conduction edge over the channel's valence edge was 0.68 eV off (root mean square), where 0.5 was allowed and predicting no change gives 0.70. A change of insulator was 0.69 eV off for electrons, against 0.64, and 0.87 for holes, against 0.92. Without silica, both were about twice as far off as predicting no change. Against internal photoemission, the conduction edges of insulators other than silica lay 0.5 eV too low on silicon, on average, and 0.5 eV too high on germanium. Barriers for holes were 0.7 eV too high on average, and Al₂O₃'s and HfO₂'s on silicon 0.9 to 2.3 eV too high. Nine of the alloy channels weren't compared, SiGe among them. The channel's gap, which the barrier for electrons subtracts, is unchecked, as are the density, the permittivity and the bonds.", "properties": {}}, "caveats": ["The potential feels no long-range field, and it sets where the ions near the interface end up, and so the interface's dipole. Melting eight pairs again in r²SCAN moved their mean barriers by up to 0.7 eV, and the standard errors leave that out.", "A stack has a gap if r²SCAN gives it over 0.3 eV at its one k-point. The others are averaged in, and the mean is unsound if they are the majority.", "By our own rule, a cell is partly crystallised if its cations' strongest Bragg peak is over half a perfect crystal's. Glassy ones have 0.15 to 0.4 of it, and some lie between.", "The hybrid's gaps of these glasses can miss those of real films by about 2 eV either way. Silica's is 9.9 eV against a measured 8.9 (Afanas'ev and Stesmans, 2000)."], "against_photoemission": "This very pair wasn't compared. In the check's Ta₂O₅ on Si, the barrier for holes is 0.53 eV above one group's measured value. In the check's Y₂O₃ on Si, the insulator's conduction edge over the channel's valence edge is 0.13 eV below the median of 2 series of measurements (whose values span 0.4 eV), and the barrier for holes is 0.14 eV below the median of 2 series of measurements (whose values span 0.8 eV). This design may miss by another amount.", "this_stack": {"electron_barrier_ev": 1.329, "hole_barrier_ev": 3.479, "r2scan_gap_at_one_k_point_ev": 1.24}, "mean_of_all_stacks": {"electron_barrier_ev": 1.166, "hole_barrier_ev": 3.645, "percent_with_a_gap": 100.0}, "partly_crystallised": false, "strongest_bragg_peak_of_the_cations": 0.247, "mean_atom_of_the_channel_faces": {"bonds_to_insulator_anions": 2.0, "bonds_to_insulator_cations": 0.0, "bonds_along_the_face": 0.0, "share_with_under_four_bonds": 0.0}, "largest_force_left_ev_angstrom": 0.704, "quench_ps": 13.8, "structure_from_learned_potential": {"lattice_angstrom": [[10.88, 0.0, 0.0], [0.0, 10.88, 0.0], [0.0, 0.0, 30.81]], "sites_fractional": [["Si", 0.9889, 0.9748, 0.4414], ["Si", 0.2755, 0.271, 0.4422], ["Si", 0.9908, 0.4951, 0.4439], ["Si", 0.2782, 0.7554, 0.4397], ["Si", 0.4721, 0.9799, 0.4442], ["Si", 0.7774, 0.2889, 0.4495], ["Si", 0.4703, 0.4849, 0.4342], ["Si", 0.7789, 0.7675, 0.4418], ["Si", 0.1277, 0.3781, 0.3998], ["Si", 0.3789, 0.1272, 0.3976], ["Si", 0.1267, 0.8653, 0.398], ["Si", 0.3733, 0.625, 0.3901], ["Si", 0.6309, 0.3777, 0.4004], ["Si", 0.875, 0.1295, 0.4031], ["Si", 0.6258, 0.8756, 0.402], ["Si", 0.8779, 0.6244, 0.3968], ["Si", 0.0009, 0.2505, 0.3557], ["Si", 0.2499, 1.0, 0.3543], ["Si", 0.0009, 0.7478, 0.3526], ["Si", 0.2438, 0.4978, 0.3514], ["Si", 0.5062, 0.2507, 0.3544], ["Si", 0.7482, 0.0043, 0.3565], ["Si", 0.5067, 0.7549, 0.3528], ["Si", 0.7502, 0.5013, 0.3537], ["Si", 0.125, 0.125, 0.309], ["Si", 0.375, 0.375, 0.309], ["Si", 0.125, 0.625, 0.309], ["Si", 0.375, 0.875, 0.309], ["Si", 0.625, 0.125, 0.309], ["Si", 0.875, 0.375, 0.309], ["Si", 0.625, 0.625, 0.309], ["Si", 0.875, 0.875, 0.309], ["Si", 0.0, 0.0, 0.2648], ["Si", 0.25, 0.25, 0.2648], ["Si", 0.0, 0.5, 0.2648], ["Si", 0.25, 0.75, 0.2648], ["Si", 0.5, 0.0, 0.2648], ["Si", 0.75, 0.25, 0.2648], ["Si", 0.5, 0.5, 0.2648], ["Si", 0.75, 0.75, 0.2648], ["Si", 0.125, 0.375, 0.2207], ["Si", 0.375, 0.125, 0.2207], ["Si", 0.125, 0.875, 0.2207], ["Si", 0.375, 0.625, 0.2207], ["Si", 0.625, 0.375, 0.2207], ["Si", 0.875, 0.125, 0.2207], ["Si", 0.625, 0.875, 0.2207], ["Si", 0.875, 0.625, 0.2207], ["Si", 0.0, 0.25, 0.1766], ["Si", 0.25, 0.0, 0.1766], ["Si", 0.0, 0.75, 0.1766], ["Si", 0.25, 0.5, 0.1766], ["Si", 0.5, 0.25, 0.1766], ["Si", 0.75, 0.0, 0.1766], ["Si", 0.5, 0.75, 0.1766], ["Si", 0.75, 0.5, 0.1766], ["Si", 0.125, 0.125, 0.1324], ["Si", 0.375, 0.375, 0.1324], ["Si", 0.125, 0.625, 0.1324], ["Si", 0.375, 0.875, 0.1324], ["Si", 0.625, 0.125, 0.1324], ["Si", 0.875, 0.375, 0.1324], ["Si", 0.625, 0.625, 0.1324], ["Si", 0.875, 0.875, 0.1324], ["Si", 0.0022, 0.9995, 0.0871], ["Si", 0.2499, 0.2446, 0.0854], ["Si", 0.0017, 0.4993, 0.0877], ["Si", 0.2449, 0.7506, 0.0881], ["Si", 0.4951, 0.0091, 0.0866], ["Si", 0.7438, 0.2512, 0.0877], ["Si", 0.4985, 0.5026, 0.0893], ["Si", 0.7491, 0.7471, 0.0888], ["Si", 0.1156, 0.365, 0.0426], ["Si", 0.3746, 0.1286, 0.0349], ["Si", 0.1238, 0.8716, 0.0408], ["Si", 0.3704, 0.6229, 0.046], ["Si", 0.6127, 0.376, 0.0435], ["Si", 0.87, 0.1233, 0.0452], ["Si", 0.6185, 0.8724, 0.0476], ["Si", 0.8762, 0.6246, 0.0437], ["Si", 0.9639, 0.2625, 0.997], ["Si", 0.2664, 0.9713, 0.9941], ["Si", 0.9725, 0.7689, 0.9967], ["Si", 0.2596, 0.4806, 0.004], ["Si", 0.4759, 0.2908, 0.9891], ["Si", 0.7633, 0.9737, 0.0055], ["Si", 0.4753, 0.7695, 0.0038], ["Si", 0.7609, 0.4816, 0.0042], ["O", 0.8837, 0.872, 0.4526], ["O", 0.3028, 0.5879, 0.5654], ["O", 0.0721, 0.3932, 0.6568], ["Ta", 0.9303, 0.4402, 0.6137], ["O", 0.7321, 0.4403, 0.763], ["O", 0.3152, 0.4123, 0.8188], ["O", 0.513, 0.779, 0.5409], ["Ta", 0.1788, 0.5172, 0.828], ["O", 0.3752, 0.8685, 0.9851], ["Y", 0.6001, 0.9781, 0.5552], ["O", 0.7154, 0.7833, 0.7129], ["O", 0.8704, 0.8775, 0.9887], ["Ta", 0.6389, 0.6642, 0.9131], ["Ta", 0.7164, 0.9132, 0.7584], ["O", 0.3585, 0.3886, 0.9777], ["O", 0.281, 0.119, 0.5757], ["O", 0.2504, 0.8489, 0.5624], ["Ta", 0.3181, 0.1122, 0.8307], ["O", 0.7745, 0.5971, 0.8735], ["Y", 0.3801, 0.525, 0.7559], ["O", 0.2303, 0.2047, 0.4856], ["O", 0.5317, 0.5746, 0.7996], ["O", 0.4504, 0.9854, 0.6056], ["Ta", 0.0725, 0.5687, 0.9194], ["O", 0.5699, 0.586, 0.7041], ["Y", 0.1227, 0.1673, 0.6193], ["O", 0.958, 0.2826, 0.5878], ["O", 0.2046, 0.7291, 0.6441], ["O", 0.5004, 0.5768, 0.4743], ["O", 0.021, 0.4122, 0.8218], ["O", 0.1397, 0.2449, 0.7407], ["Y", 0.6622, 0.1733, 0.8278], ["O", 0.0045, 0.2063, 0.9512], ["Ta", 0.0772, 0.8179, 0.6764], ["O", 0.9518, 0.4318, 0.7349], ["O", 0.7348, 0.7056, 0.486], ["O", 0.6357, 0.0774, 0.7656], ["O", 0.443, 0.7695, 0.6511], ["O", 0.7631, 0.3654, 0.8364], ["O", 0.5884, 0.4772, 0.8803], ["O", 0.5386, 0.9465, 0.7079], ["O", 0.9529, 0.8913, 0.6416], ["O", 0.2062, 0.9688, 0.6466], ["O", 0.8829, 0.1937, 0.7847], ["O", 0.5593, 0.5349, 0.5539], ["Y", 0.0388, 0.0689, 0.7593], ["Y", 0.8207, 0.608, 0.7214], ["Ta", 0.7652, 0.0018, 0.9027], ["O", 0.8455, 0.3601, 0.9868], ["O", 0.7016, 0.0234, 0.9605], ["O", 0.9286, 0.963, 0.8867], ["Y", 0.884, 0.7608, 0.8518], ["O", 0.7467, 0.23, 0.6847], ["Ta", 0.884, 0.9173, 0.5822], ["O", 0.5478, 0.708, 0.9637], ["O", 0.8961, 0.3814, 0.4582], ["O", 0.3575, 0.0944, 0.7661], ["O", 0.2668, 0.1982, 0.8828], ["O", 0.3903, 0.7269, 0.7415], ["O", 0.7765, 0.0506, 0.6166], ["O", 0.8406, 0.9975, 0.7198], ["Ta", 0.5233, 0.7617, 0.7056], ["Y", 0.9277, 0.1572, 0.5249], ["O", 0.7256, 0.8332, 0.587], ["O", 0.4198, 0.1418, 0.6705], ["Y", 0.0938, 0.0971, 0.9028], ["O", 0.537, 0.2823, 0.9413], ["O", 0.6618, 0.99, 0.8558], ["O", 0.1651, 0.514, 0.7628], ["O", 0.5175, 0.2849, 0.733], ["Ta", 0.4343, 0.6367, 0.528], ["O", 0.3642, 0.9594, 0.8459], ["Y", 0.6383, 0.3512, 0.5598], ["O", 0.9426, 0.7719, 0.5551], ["Y", 0.2578, 0.0269, 0.5159], ["O", 0.9931, 0.6827, 0.6967], ["O", 0.9552, 0.4541, 0.918], ["O", 0.2737, 0.6551, 0.8171], ["O", 0.0004, 0.7123, 0.9483], ["O", 0.3517, 0.8856, 0.4506], ["O", 0.1044, 0.9062, 0.7264], ["Ta", 0.8387, 0.0971, 0.6706], ["O", 0.0553, 0.6447, 0.8622], ["O", 0.7131, 0.5325, 0.9569], ["O", 0.002, 0.1417, 0.6753], ["O", 0.2001, 0.0071, 0.9496], ["O", 0.5415, 0.3317, 0.6241], ["Y", 0.4277, 0.7817, 0.8194], ["O", 0.7414, 0.2578, 0.5001], ["Ta", 0.1241, 0.3974, 0.7183], ["Y", 0.2386, 0.5067, 0.6281], ["O", 0.0527, 0.0262, 0.4858], ["O", 0.8458, 0.8926, 0.7967], ["O", 0.2112, 0.4806, 0.8901], ["O", 0.5211, 0.7151, 0.8758], ["O", 0.4714, 0.2153, 0.8386], ["O", 0.1795, 0.5573, 0.9692], ["O", 0.537, 0.1772, 0.5633], ["O", 0.2828, 0.4548, 0.6957], ["Y", 0.6272, 0.3893, 0.6861], ["O", 0.0183, 0.0436, 0.5737], ["O", 0.0527, 0.5477, 0.5928], ["O", 0.5855, 0.822, 0.7802], ["O", 0.8159, 0.4817, 0.6592], ["O", 0.7428, 0.806, 0.9073], ["O", 0.3785, 0.3784, 0.4538], ["Y", 0.7349, 0.6652, 0.5515], ["O", 0.8002, 0.6425, 0.7956], ["O", 0.8042, 0.4752, 0.5715], ["O", 0.4835, 0.0201, 0.4948], ["O", 0.1431, 0.0827, 0.8214], ["O", 0.8034, 0.01, 0.5344], ["O", 0.2901, 0.3103, 0.6163], ["Ta", 0.32, 0.8718, 0.6183], ["Y", 0.4009, 0.3591, 0.8869], ["Ta", 0.4855, 0.1147, 0.7277], ["O", 0.7719, 0.1755, 0.8916], ["Ta", 0.682, 0.5295, 0.821], ["O", 0.2778, 0.6928, 0.4886], ["Y", 0.762, 0.3757, 0.9118], ["Ta", 0.889, 0.361, 0.7879], ["O", 0.0415, 0.566, 0.4858], ["Y", 0.118, 0.6737, 0.5385], ["Ta", 0.4209, 0.1908, 0.6108]]}, "structure_after_r2scan": {"lattice_angstrom": [[10.88, 0.0, 0.0], [0.0, 10.88, 0.0], [0.0, 0.0, 30.81]], "sites_fractional": [["Si", 0.99, 0.9717, 0.44], ["Si", 0.2703, 0.2731, 0.4425], ["Si", 0.9927, 0.4965, 0.443], ["Si", 0.2803, 0.7593, 0.4381], ["Si", 0.4727, 0.984, 0.4424], ["Si", 0.781, 0.2898, 0.4479], ["Si", 0.469, 0.4818, 0.4339], ["Si", 0.7796, 0.7675, 0.4406], ["Si", 0.1283, 0.3806, 0.3993], ["Si", 0.3755, 0.1294, 0.3976], ["Si", 0.1268, 0.8645, 0.3966], ["Si", 0.3753, 0.6248, 0.3899], ["Si", 0.6311, 0.3774, 0.4003], ["Si", 0.8767, 0.1295, 0.403], ["Si", 0.6263, 0.8767, 0.4019], ["Si", 0.8772, 0.6239, 0.3965], ["Si", 0.0018, 0.2515, 0.3554], ["Si", 0.2504, 0.9999, 0.3537], ["Si", 0.0001, 0.7465, 0.3519], ["Si", 0.245, 0.4986, 0.351], ["Si", 0.5048, 0.2509, 0.3541], ["Si", 0.7493, 0.0044, 0.356], ["Si", 0.5074, 0.7554, 0.3526], ["Si", 0.75, 0.501, 0.3532], ["Si", 0.125, 0.125, 0.309], ["Si", 0.375, 0.375, 0.309], ["Si", 0.125, 0.625, 0.309], ["Si", 0.375, 0.875, 0.309], ["Si", 0.625, 0.125, 0.309], ["Si", 0.875, 0.375, 0.309], ["Si", 0.625, 0.625, 0.309], ["Si", 0.875, 0.875, 0.309], ["Si", 0.0, 0.0, 0.2648], ["Si", 0.25, 0.25, 0.2648], ["Si", 0.0, 0.5, 0.2648], ["Si", 0.25, 0.75, 0.2648], ["Si", 0.5, 0.0, 0.2648], ["Si", 0.75, 0.25, 0.2648], ["Si", 0.5, 0.5, 0.2648], ["Si", 0.75, 0.75, 0.2648], ["Si", 0.125, 0.375, 0.2207], ["Si", 0.375, 0.125, 0.2207], ["Si", 0.125, 0.875, 0.2207], ["Si", 0.375, 0.625, 0.2207], ["Si", 0.625, 0.375, 0.2207], ["Si", 0.875, 0.125, 0.2207], ["Si", 0.625, 0.875, 0.2207], ["Si", 0.875, 0.625, 0.2207], ["Si", 0.0, 0.25, 0.1766], ["Si", 0.25, 0.0, 0.1766], ["Si", 0.0, 0.75, 0.1766], ["Si", 0.25, 0.5, 0.1766], ["Si", 0.5, 0.25, 0.1766], ["Si", 0.75, 0.0, 0.1766], ["Si", 0.5, 0.75, 0.1766], ["Si", 0.75, 0.5, 0.1766], ["Si", 0.125, 0.125, 0.1324], ["Si", 0.375, 0.375, 0.1324], ["Si", 0.125, 0.625, 0.1324], ["Si", 0.375, 0.875, 0.1324], ["Si", 0.625, 0.125, 0.1324], ["Si", 0.875, 0.375, 0.1324], ["Si", 0.625, 0.625, 0.1324], ["Si", 0.875, 0.875, 0.1324], ["Si", 0.0025, 0.0, 0.0874], ["Si", 0.2482, 0.2476, 0.0857], ["Si", 0.0003, 0.5009, 0.0881], ["Si", 0.2465, 0.7508, 0.0885], ["Si", 0.4941, 0.012, 0.0879], ["Si", 0.7452, 0.2512, 0.0876], ["Si", 0.5005, 0.5016, 0.0895], ["Si", 0.7492, 0.7489, 0.0891], ["Si", 0.1176, 0.373, 0.0426], ["Si", 0.3743, 0.1313, 0.0366], ["Si", 0.1257, 0.8732, 0.0417], ["Si", 0.3772, 0.6274, 0.0468], ["Si", 0.6151, 0.3759, 0.0429], ["Si", 0.8749, 0.1275, 0.0448], ["Si", 0.6233, 0.8822, 0.0495], ["Si", 0.8768, 0.6276, 0.0437], ["Si", 0.9695, 0.2692, 0.9974], ["Si", 0.2695, 0.9743, 0.9967], ["Si", 0.9772, 0.7709, 0.9979], ["Si", 0.2642, 0.4892, 0.0053], ["Si", 0.4739, 0.2891, 0.9912], ["Si", 0.7687, 0.9783, 0.0054], ["Si", 0.4817, 0.7795, 0.007], ["Si", 0.7618, 0.4852, 0.0043], ["O", 0.8854, 0.87, 0.4529], ["O", 0.309, 0.5946, 0.5636], ["O", 0.0844, 0.4011, 0.6541], ["Ta", 0.9405, 0.4396, 0.6106], ["O", 0.7494, 0.4318, 0.7647], ["O", 0.3479, 0.4267, 0.8187], ["O", 0.5157, 0.7889, 0.5378], ["Ta", 0.2056, 0.525, 0.8265], ["O", 0.3781, 0.8715, 0.9868], ["Y", 0.605, 0.985, 0.5518], ["O", 0.7218, 0.7815, 0.7194], ["O", 0.8721, 0.877, 0.9893], ["Ta", 0.6604, 0.6883, 0.9179], ["Ta", 0.7273, 0.9233, 0.7617], ["O", 0.3605, 0.391, 0.9823], ["O", 0.2857, 0.1184, 0.5744], ["O", 0.2529, 0.8575, 0.5602], ["Ta", 0.3351, 0.1015, 0.8263], ["O", 0.7725, 0.6022, 0.8747], ["Y", 0.4113, 0.5033, 0.7525], ["O", 0.2166, 0.2134, 0.4866], ["O", 0.5568, 0.5794, 0.7964], ["O", 0.4574, 0.9927, 0.6041], ["Ta", 0.091, 0.5811, 0.918], ["O", 0.5956, 0.5886, 0.6959], ["Y", 0.1242, 0.1725, 0.6172], ["O", 0.977, 0.2934, 0.5803], ["O", 0.2057, 0.7416, 0.6404], ["O", 0.5025, 0.5727, 0.4742], ["O", 0.0582, 0.411, 0.819], ["O", 0.1428, 0.2435, 0.7334], ["Y", 0.6769, 0.2023, 0.8299], ["O", 0.013, 0.2135, 0.9515], ["Ta", 0.0732, 0.8254, 0.6712], ["O", 0.9755, 0.4499, 0.7346], ["O", 0.7365, 0.7036, 0.485], ["O", 0.6542, 0.0921, 0.7686], ["O", 0.4461, 0.7833, 0.6496], ["O", 0.8179, 0.3795, 0.8379], ["O", 0.6111, 0.4245, 0.8664], ["O", 0.5641, 0.9461, 0.7138], ["O", 0.9501, 0.9158, 0.6396], ["O", 0.2058, 0.981, 0.644], ["O", 0.9038, 0.199, 0.7836], ["O", 0.5657, 0.5466, 0.554], ["Y", 0.0378, 0.055, 0.761], ["Y", 0.8265, 0.6046, 0.721], ["Ta", 0.7843, 0.0222, 0.9024], ["O", 0.8508, 0.3675, 0.986], ["O", 0.713, 0.0298, 0.9596], ["O", 0.9456, 0.9776, 0.8864], ["Y", 0.8937, 0.7678, 0.8475], ["O", 0.6963, 0.1924, 0.688], ["Ta", 0.8873, 0.9291, 0.5778], ["O", 0.5686, 0.7334, 0.9672], ["O", 0.901, 0.3803, 0.4583], ["O", 0.388, 0.1045, 0.763], ["O", 0.2778, 0.1921, 0.8777], ["O", 0.4309, 0.7262, 0.7429], ["O", 0.7673, 0.0558, 0.6118], ["O", 0.8513, 0.9967, 0.7173], ["Ta", 0.5414, 0.7638, 0.7006], ["Y", 0.9422, 0.1661, 0.5186], ["O", 0.7309, 0.8397, 0.5835], ["O", 0.4448, 0.1469, 0.6689], ["Y", 0.1083, 0.1042, 0.904], ["O", 0.5257, 0.2744, 0.9426], ["O", 0.6835, 0.0175, 0.8553], ["O", 0.2011, 0.5074, 0.7609], ["O", 0.5172, 0.3126, 0.7331], ["Ta", 0.4394, 0.6442, 0.526], ["O", 0.3842, 0.95, 0.842], ["Y", 0.6399, 0.3587, 0.5549], ["O", 0.9508, 0.7816, 0.5545], ["Y", 0.2622, 0.0318, 0.5125], ["O", 0.9832, 0.6909, 0.6881], ["O", 0.9765, 0.4643, 0.9191], ["O", 0.2834, 0.6721, 0.8168], ["O", 0.01, 0.7177, 0.9492], ["O", 0.3521, 0.89, 0.4503], ["O", 0.107, 0.9024, 0.7222], ["Ta", 0.8245, 0.0917, 0.6678], ["O", 0.0646, 0.6527, 0.861], ["O", 0.7142, 0.5393, 0.956], ["O", 0.9681, 0.176, 0.6652], ["O", 0.2066, 0.0115, 0.9515], ["O", 0.5489, 0.338, 0.6197], ["Y", 0.4554, 0.7703, 0.8207], ["O", 0.7457, 0.2602, 0.499], ["Ta", 0.1409, 0.401, 0.7151], ["Y", 0.2475, 0.508, 0.6246], ["O", 0.0593, 0.0196, 0.484], ["O", 0.8788, 0.909, 0.7931], ["O", 0.2286, 0.4886, 0.8884], ["O", 0.5325, 0.6885, 0.8808], ["O", 0.4818, 0.2068, 0.8371], ["O", 0.1979, 0.5697, 0.968], ["O", 0.54, 0.1831, 0.5603], ["O", 0.2993, 0.459, 0.6907], ["Y", 0.6379, 0.3883, 0.6794], ["O", 0.0219, 0.0534, 0.5705], ["O", 0.0576, 0.5537, 0.5906], ["O", 0.6357, 0.8331, 0.7995], ["O", 0.8278, 0.4598, 0.6591], ["O", 0.7563, 0.8255, 0.904], ["O", 0.3771, 0.377, 0.4549], ["Y", 0.7422, 0.6688, 0.5504], ["O", 0.8299, 0.6349, 0.7957], ["O", 0.8075, 0.4786, 0.5716], ["O", 0.4842, 0.028, 0.493], ["O", 0.1621, 0.0724, 0.8153], ["O", 0.8104, 0.0194, 0.5305], ["O", 0.2975, 0.3109, 0.6142], ["Ta", 0.3198, 0.8834, 0.6157], ["Y", 0.4159, 0.3477, 0.8847], ["Ta", 0.5184, 0.1345, 0.7257], ["O", 0.791, 0.1951, 0.8939], ["Ta", 0.701, 0.5234, 0.8205], ["O", 0.2814, 0.6959, 0.4871], ["Y", 0.7896, 0.3904, 0.9108], ["Ta", 0.9203, 0.3655, 0.7873], ["O", 0.0418, 0.5678, 0.4855], ["Y", 0.1221, 0.6781, 0.5361], ["Ta", 0.4279, 0.1909, 0.6084]]}, "definitions": "The barrier for holes is the channel's valence edge less the insulator's, and that for electrons is the insulator's conduction edge less the channel's. By our own rule, the glass's valence edge passes over one filled level for every 20 anions, which in oxides usually puts it 0.2 to 0.7 eV under the highest, and with nitrogen can put it further. Its conduction edge passes over up to as many empty levels that are spread over fewer than ten atoms.", "run_times": ["r²SCAN and HSE06 on the channel's crystal in our DFT code (8 atoms): 26 s on 16 vCPUs (Intel Xeon).", "melt, quench and vibrations of the glass with PET-MAD, 6 runs (96 atoms): 1,339 to 1,531 s each on 4 vCPUs (AMD EPYC).", "r²SCAN relaxation of the glass in our DFT code, 6 runs (96 atoms): 94 to 526 s each on 16 vCPUs (AMD EPYC, Intel Xeon).", "levels of the glass in our DFT code, once with HSE06 and twice with dielectric-dependent PBE0, 6 runs (96 atoms): 187 to 313 s each on 16 vCPUs (AMD EPYC, Intel Xeon).", "melt and quench of the insulator on the channel with PET-MAD, 10 runs (212 atoms): 615 to 3,014 s each on 16 vCPUs (AMD EPYC, Intel Xeon).", "r²SCAN relaxation of the stack in our DFT code, 10 runs (212 atoms): 126 to 382 s each on 16 vCPUs (AMD EPYC, Intel Xeon)."]}